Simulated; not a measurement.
{"formula": "Tl2BaPbCl6", "space_group": "P2_1/c", "property": "electric field gradients and quadrupole couplings", "method": {"name": "r²SCAN+rVV10", "program": "dft", "known_error": "In our tests on 74 crystals, 83 quadrupole couplings of various elements lay typically 10% from the measured ones, and within 25% four times in five, though small ones can be far off."}, "notes": ["The gradients are for atoms at rest. Vzz is the tensor's principal value of largest size. A coupling is the size of eQVzz/h, for the isotope's tabulated quadrupole moment Q (Stone, IAEA, INDC(NDS)-0833, 2021). A site's number counts its element's sites in the structure's order.", "Spin–orbit coupling is left out, which can move the gradients at and beside Tl and Pb. In our tests it moved some heavy elements' by next to nothing, and Bi's in Bi₂Se₃ by over half.", "We haven't compared a gradient at Tl and Pb with measurement, so the known error doesn't cover it.", "The remaining notes are on the crystal's structure and ground state.", "Without spin–orbit coupling, the gap in r²SCAN+rVV10 of a halide of Tl or Pb is typically about 10% too narrow.", "With spin–orbit coupling a gap in r²SCAN+rVV10 is usually too narrow, so it needn't be nearer the real one than the gap without."], "caution": "Some of these results are doubtful; see the notes after them.", "structure": {"cell": {"a": 7.193, "b": 8.252, "c": 13.057, "beta": 123.74}, "sites": [["Tl", "4e", 0.2872, 0.0902, 0.7487], ["Ba", "2a", 0, 0, 0], ["Pb", "2d", 0.5, 0, 0.5], ["Cl", "4e", 0.1074, 0.0553, 0.2573], ["Cl", "4e", 0.2252, 0.6711, 0.0608], ["Cl", "4e", 0.4174, 0.1883, 0.0672]], "relaxed_in": "r²SCAN+rVV10", "starting_structure": "a calculated one from the Alexandria database"}, "values": {"sites": {"Tl": {"Vzz_1e21_V_per_m2": -5.06, "asymmetry": 0.98}, "Ba": {"Vzz_1e21_V_per_m2": 3.79, "asymmetry": 0.58, "isotope": "137Ba", "quadrupole_coupling_size_MHz": 21.6, "highest_NQR_line_MHz": 11.4}, "Pb": {"Vzz_1e21_V_per_m2": 3.17, "asymmetry": 0.83}, "Cl1": {"Vzz_1e21_V_per_m2": -3.68, "asymmetry": 0.83, "Vzz_axis": "at 86° to its shortest bond (to Pb)", "isotope": "35Cl", "quadrupole_coupling_size_MHz": 7.26, "highest_NQR_line_MHz": 4.02}, "Cl2": {"Vzz_1e21_V_per_m2": 3.59, "asymmetry": 0.45, "Vzz_axis": "at 14° to its shortest bond (to Pb)", "isotope": "35Cl", "quadrupole_coupling_size_MHz": 7.1, "highest_NQR_line_MHz": 3.66}, "Cl3": {"Vzz_1e21_V_per_m2": 5.07, "asymmetry": 0.08, "Vzz_axis": "towards a neighbouring Pb", "isotope": "35Cl", "quadrupole_coupling_size_MHz": 10.0, "highest_NQR_line_MHz": 5.01}}}, "ground_state": {"method": "r²SCAN+rVV10", "program": "dft", "energy_above_hull_meV_per_atom": 75, "magnetic_order": "none"}, "notes_on_the_results": {"notes": ["By Löwdin's projections, Cl1's p orbital along the axis of Vzz holds 1.88 electrons, and the two across it 1.79 each on average; Cl2's p orbital along the axis of Vzz holds 1.77 electrons, and the two across it 1.85 each on average; Cl3's p orbital along the axis of Vzz holds 1.75 electrons, and the two across it 1.87 each on average. These counts move charge from anions to cations, so they compare only between sites with like neighbours, and to about 0.03 electron. In our tests an imbalance of under 0.2 electron followed the gradient poorly.", "Where the asymmetry is near 1, Vzz's sign and axis say little."]}, "run_times": {"this_property": ["r²SCAN+rVV10 single point with electric field gradients (20 atoms, 72 k-points): 24 s on 16 vCPUs (Intel Xeon).", "r²SCAN+rVV10 single point (20 atoms, 72 k-points): 27 s on 16 vCPUs (Intel Xeon).", "Together these used 14 vCPU-minutes."]}}